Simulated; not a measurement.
{"formula": "Mo15Se19", "space_group": "R-3c", "property": "electric field gradients and quadrupole couplings", "method": {"name": "r²SCAN", "program": "dft", "known_error": "In our tests on 74 crystals, 83 quadrupole couplings of various elements lay typically 10% from the measured ones, and within 25% four times in five, though small ones can be far off."}, "notes": ["The gradients are for atoms at rest. Vzz is the tensor's principal value of largest size. A coupling is the size of eQVzz/h, for the isotope's tabulated quadrupole moment Q (Stone, IAEA, INDC(NDS)-0833, 2021). A site's number counts its element's sites in the structure's order."], "caution": "Some of these results are doubtful; see the notes after them.", "structure": {"cell": {"a": 9.647, "c": 59.134}, "sites": [["Mo", "18e", 0.1592, 0, 0.25], ["Mo", "36f", 0.0114, 0.164, 0.7113], ["Mo", "36f", 0.0192, 0.1671, 0.9803], ["Se", "12c", 0, 0, 0.0539], ["Se", "12c", 0, 0, 0.1772], ["Se", "18e", 0.6904, 0, 0.25], ["Se", "36f", 0.0083, 0.3744, 0.6825], ["Se", "36f", 0.01, 0.37, 0.9517]], "relaxed_in": "r²SCAN", "starting_structure": "a measured one from the Crystallography Open Database"}, "values": {"sites": {"Mo1": {"Vzz_1e21_V_per_m2": -5.86, "asymmetry": 0.52, "Vzz_axis": "along c", "isotope": "95Mo", "quadrupole_coupling_size_MHz": 3.12, "highest_NQR_line_MHz": 0.891}, "Mo2": {"Vzz_1e21_V_per_m2": -3.28, "asymmetry": 0.1, "Vzz_axis": "at 80° to its shortest bond (to Se)", "isotope": "95Mo", "quadrupole_coupling_size_MHz": 1.75, "highest_NQR_line_MHz": 0.522}, "Mo3": {"Vzz_1e21_V_per_m2": 4.17, "asymmetry": 0.92, "Vzz_axis": "at right angles to c (towards a neighbouring Se)", "isotope": "95Mo", "quadrupole_coupling_size_MHz": 2.22, "highest_NQR_line_MHz": 0.595}, "Se1": {"Vzz_1e21_V_per_m2": -5.41, "asymmetry": 0.0}, "Se2": {"Vzz_1e21_V_per_m2": -3.57, "asymmetry": 0.0}, "Se3": {"Vzz_1e21_V_per_m2": -3.24, "asymmetry": 0.4}, "Se4": {"Vzz_1e21_V_per_m2": 8.18, "asymmetry": 0.95}, "Se5": {"Vzz_1e21_V_per_m2": 11.6, "asymmetry": 0.92}}}, "ground_state": {"method": "r²SCAN", "program": "dft", "energy_above_hull_meV_per_atom": 49, "magnetic_order": "none"}, "notes_on_the_results": {"notes": ["By Löwdin's projections, Mo1's d orbitals hold 5.24 electrons, and dxy + dx²−y² − (dxz + dyz)/2 − dz² is +0.01, with z along the axis of Vzz; Mo2's d orbitals hold 5.17 electrons, and dxy + dx²−y² − (dxz + dyz)/2 − dz² is −0.13, with z along the axis of Vzz; Mo3's d orbitals hold 5.19 electrons, and dxy + dx²−y² − (dxz + dyz)/2 − dz² is +0.08, with z along the axis of Vzz. These counts move charge from anions to cations, so they compare only between sites with like neighbours, and to about 0.03 electron. A positive imbalance makes Vzz more positive, but uneven p orbitals, which aren't counted, often outweigh it.", "At Se1, Se2, Se3, Se4 and Se5, a coarser mesh of k-points may change the gradient by up to a quarter, or by 0.04 × 10²¹ V/m² where it is small.", "Where the asymmetry is near 1, Vzz's sign and axis say little."]}, "run_times": {"this_property": ["r²SCAN single point with electric field gradients, 2 runs (68 atoms): 68 s (49 k-points) and 83 s (81 k-points) on 16 vCPUs (AMD EPYC).", "r²SCAN single point (68 atoms, 50 k-points): 2.3 min on 16 vCPUs (AMD EPYC).", "Together these used 77 vCPU-minutes."]}}